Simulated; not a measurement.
{"material": "amorphous SiO₂/largely crystalline HfO₂ with an oxide layer of 75% Li and 25% Na", "family": "dipole layers between amorphous silica and largely crystalline hafnia", "design": {"dopant": "Li", "codopant": "Na", "share": 25}, "added_cations_1e14_per_cm2": {"Li": 5.44, "Na": 1.81}, "method": "Learned potentials made this structure. NEP89 quenched the two films, and PET-MAD relaxed them, and then, with every mass set to 25 u, melted the middle of the stack at 5000 K, held it at 3200 K for 4.5 ps, cooled it to 1400 K in 9 ps and then to 100 K, and relaxed it. r²SCAN at 500 eV (PAW, Γ point, dipole correction) then relaxed it for up to 12 steps, towards 0.12 eV/Å. Atoms tagged 0 stayed where the potentials put them, and those tagged 2 moved as one body. The undoped stacks' and crystalline oxides' values were calculated beforehand in the DFT code, with the same PAW files. A threshold shift is the vacuum step of a blank, which is the same stack with a layer of HfO₂, less this stack's.", "check_against_measurements": "This method missed its check: for six elements, differences between mean shifts were 0.32 V off, where 0.25 was allowed and predicting no change gives 0.44. That supports a large change's direction, and not its size. The other quantities are unchecked. No measured shift was compared for Li. No measured shift was compared for Na.", "limits": "There is no silicon channel, gate metal or fixed charge, and the layer was put at the interface by hand. The potentials have no explicit long-range electrostatics. PET-MAD's energies favour large dipoles more than r²SCAN's do, so it probably exaggerates differences between layers. The slab's free faces can set its gap. The melt's height is fixed by an assumed volume for each oxide, which the added thickness mostly repeats.", "note": "This is one small glass. Its step scatters from glass to glass by 0.6 to 1.2 V, depending on the layer, so only the mean of many is a prediction. A state's shares are as the DFT code divides it among the atoms, and another division would give other shares.", "zero_of_the_shifts": "The blank only adds HfO₂ to HfO₂, which should shift nothing, yet its vacuum step lies 0.26 ± 0.05 V from that of the stack with no layer, for an unknown cause. So the zero of these shifts is unsure by about that much, and those from the blank were mostly more negative than the measured ones.", "threshold_shift_of_all_cells_V": {"mean": -1.028, "standard_error": 0.078, "cells": 127, "mean_from_the_stack_with_no_layer": -0.762}, "r2SCAN": {"vacuum_step_hafnia_less_silica_eV": 1.023, "slab_gap_eV": 3.043, "highest_filled_state_shares": {"O": 0.95, "Si": 0.0, "Hf": 0.05, "Li": 0.0, "Na": 0.0}, "lowest_empty_state_shares": {"O": 0.65, "Si": 0.33, "Hf": 0.0, "Li": 0.02, "Na": 0.0}, "threshold_shift_V": -2.049, "largest_force_left_eV_per_angstrom": 0.099, "dopants": {"Li": {"effective_coordination_number": 3.42, "oxygen_bond_angstrom": 1.97, "share_of_its_oxygens_on_Si": 0.37, "share_of_its_oxygens_on_Hf": 0.84}, "Na": {"effective_coordination_number": 4.27, "oxygen_bond_angstrom": 2.428, "share_of_its_oxygens_on_Si": 0.1, "share_of_its_oxygens_on_Hf": 1.0}}, "Si_O_Si_bridges": 42, "oxygens_on_one_Si": 11, "O_O_bonds": 0}, "structure_from_the_learned_potentials": {"cell_angstrom": [10.5, 10.5, 27.0], "elements": "O Si O Si O O O O O O Si O Si O O O O Si O Si O O O Si O O Si O O O O Si Si Si O O Si O Si O O O O O O O Si Si Si O Si O Si Si O Si O O O O Si O Si Si O O O O O O Si O O Hf O O O O O O O Hf O O Hf O O Hf Hf Hf Hf O O O O O Hf O O O O O Hf O Hf Hf Hf O Hf O Hf Hf O O O Hf O Hf Hf O O O O Hf O O O O O O Hf O O Hf O O Hf O O Hf Hf O O O Li Na Li O Li Li O Na O Li O Li", "tags": "100011000101101101011011100110011111000111001110001001111000010000000100112112122211122211122211212112212121122112112112212212222112221121122211111111111111", "positions_angstrom": [[1.56, 3.648, 9.757], [8.499, 0.38, 6.375], [6.005, 5.307, 7.968], [9.253, 5.872, 6.91], [7.581, 8.354, 14.698], [6.786, 3.421, 9.938], [2.183, 1.842, 8.156], [8.112, 10.235, 7.818], [0.698, 2.908, 6.236], [6.888, 8.574, 8.973], [9.8, 2.844, 7.083], [7.341, 3.01, 12.617], [1.031, 2.184, 9.259], [5.594, 0.103, 7.349], [3.948, 2.954, 14.194], [7.428, 10.308, 12.336], [1.512, 9.627, 7.825], [4.792, 7.989, 12.978], [10.091, 1.973, 8.419], [7.988, 7.434, 9.289], [4.281, 4.136, 9.576], [7.318, 10.379, 5.363], [6.207, 0.327, 9.991], [2.88, 4.369, 10.372], [5.511, 8.719, 11.623], [7.854, 5.862, 6.078], [1.434, 7.113, 6.061], [9.768, 9.842, 10.749], [3.013, 8.365, 9.75], [1.994, 0.681, 5.796], [9.397, 4.352, 7.449], [10.062, 8.497, 11.576], [9.93, 0.876, 11.32], [2.631, 3.188, 13.267], [9.04, 7.41, 10.698], [3.38, 7.465, 12.273], [5.011, 2.874, 6.16], [5.503, 6.865, 5.86], [4.252, 7.87, 5.868], [8.163, 6.102, 12.856], [0.982, 7.818, 11.292], [0.832, 1.312, 10.587], [9.069, 6.907, 8.174], [4.816, 9.271, 5.152], [7.103, 6.321, 10.158], [2.544, 5.941, 10.289], [7.898, 3.146, 11.127], [2.5, 8.381, 8.216], [2.096, 2.129, 6.552], [8.59, 2.023, 6.353], [2.478, 7.385, 10.968], [5.71, 4.23, 5.579], [5.738, 3.947, 8.844], [8.249, 5.945, 11.324], [8.779, 1.855, 10.731], [6.003, 10.33, 11.616], [1.356, 3.698, 14.126], [1.685, 7.072, 7.68], [0.053, 6.23, 5.942], [9.991, 10.393, 6.069], [1.025, 9.971, 6.294], [3.074, 4.037, 11.945], [6.66, 10.376, 8.531], [6.28, 5.552, 6.366], [3.852, 8.416, 7.335], [5.303, 1.534, 5.278], [3.381, 3.003, 6.126], [5.571, 2.79, 7.705], [1.128, 8.597, 5.466], [2.167, 1.656, 12.995], [5.718, 0.02, 5.726], [2.946, 6.941, 5.375], [8.852, 4.506, 10.939], [8.419, 9.934, 14.052], [6.407, 9.424, 20.028], [6.443, 4.474, 14.828], [1.091, 5.266, 18.167], [6.404, 4.177, 20.029], [6.647, 2.723, 16.693], [8.157, 3.851, 21.84], [8.157, 9.102, 21.841], [4.655, 5.291, 20.323], [1.586, 2.03, 16.316], [1.271, 10.437, 18.16], [9.868, 9.968, 17.482], [9.906, 9.425, 20.025], [1.163, 1.409, 21.788], [8.155, 0.04, 20.315], [5.296, 4.397, 16.657], [3.03, 1.388, 17.575], [7.457, 6.414, 14.748], [9.909, 1.45, 19.834], [4.657, 1.409, 21.787], [2.903, 4.178, 20.03], [6.35, 6.329, 16.479], [7.132, 0.742, 15.069], [4.657, 0.039, 20.316], [1.319, 7.547, 16.974], [1.154, 3.849, 21.848], [9.893, 10.418, 15.533], [5.561, 6.707, 13.523], [6.406, 6.701, 19.838], [2.905, 7.955, 21.42], [8.375, 5.298, 18.252], [2.905, 2.702, 21.415], [6.276, 0.66, 17.134], [9.906, 2.704, 21.416], [4.87, 0.7, 12.303], [7.47, 2.706, 14.676], [1.152, 9.102, 21.842], [1.156, 5.289, 20.322], [9.879, 6.374, 17.534], [9.928, 0.873, 12.933], [2.908, 1.455, 19.828], [8.203, 0.414, 18.062], [0.677, 1.482, 14.611], [4.652, 3.849, 21.844], [5.89, 7.53, 17.925], [3.735, 0.613, 14.037], [9.909, 4.174, 20.029], [8.149, 1.412, 21.785], [6.324, 9.18, 16.961], [1.162, 6.661, 21.792], [1.155, 0.041, 20.314], [9.268, 5.919, 15.619], [2.91, 6.705, 19.835], [2.904, 9.429, 20.033], [9.906, 6.701, 19.838], [8.158, 6.661, 21.793], [3.951, 3.066, 17.406], [2.775, 6.269, 17.515], [6.404, 1.451, 19.829], [4.657, 9.098, 21.841], [6.407, 7.953, 21.42], [4.621, 0.253, 18.292], [3.997, 7.963, 17.498], [9.906, 7.957, 21.417], [4.737, 5.563, 18.264], [3.552, 5.279, 15.955], [6.404, 2.704, 21.413], [8.158, 5.291, 20.32], [4.656, 6.658, 21.797], [4.431, 9.12, 14.06], [1.974, 10.384, 14.65], [4.591, 9.102, 15.977], [8.797, 2.97, 18.055], [2.595, 3.621, 15.795], [9.794, 8.586, 13.117], [4.956, 4.842, 13.686], [2.42, 8.901, 18.063], [4.355, 0.698, 15.96], [1.006, 8.375, 14.813], [9.368, 2.758, 15.037], [5.4, 7.765, 9.999], [9.119, 8.209, 17.542], [10.243, 4.453, 14.786]]}, "structure_after_r2SCAN": {"cell_angstrom": [10.5, 10.5, 27.0], "elements": "O Si O Si O O O O O O Si O Si O O O O Si O Si O O O Si O O Si O O O O Si Si Si O O Si O Si O O O O O O O Si Si Si O Si O Si Si O Si O O O O Si O Si Si O O O O O O Si O O Hf O O O O O O O Hf O O Hf O O Hf Hf Hf Hf O O O O O Hf O O O O O Hf O Hf Hf Hf O Hf O Hf Hf O O O Hf O Hf Hf O O O O Hf O O O O O O Hf O O Hf O O Hf O O Hf Hf O O O Li Na Li O Li Li O Na O Li O Li", "tags": "100011000101101101011011100110011111000111001110001001111000010000000100112112122211122211122211212112212121122112112112212212222112221121122211111111111111", "positions_angstrom": [[1.554, 3.715, 9.687], [8.499, 0.38, 6.375], [6.005, 5.307, 7.968], [9.253, 5.872, 6.91], [7.501, 8.582, 14.545], [6.81, 3.466, 9.903], [2.183, 1.842, 8.156], [8.112, 10.235, 7.818], [0.698, 2.908, 6.236], [6.86, 8.604, 8.952], [9.8, 2.844, 7.083], [7.362, 3.142, 12.544], [1.039, 2.225, 9.249], [5.594, 0.103, 7.349], [3.914, 3.203, 14.113], [7.405, 10.481, 12.244], [1.512, 9.627, 7.825], [4.74, 8.18, 12.914], [10.091, 1.973, 8.419], [7.976, 7.473, 9.27], [4.267, 4.168, 9.522], [7.318, 10.379, 5.363], [6.196, 0.429, 9.933], [2.868, 4.468, 10.294], [5.437, 8.909, 11.555], [7.854, 5.862, 6.078], [1.434, 7.113, 6.061], [9.759, 9.913, 10.671], [2.992, 8.457, 9.742], [1.994, 0.681, 5.796], [9.397, 4.352, 7.449], [10.04, 8.582, 11.532], [9.92, 0.943, 11.257], [2.59, 3.446, 13.211], [9.01, 7.489, 10.661], [3.341, 7.573, 12.233], [5.011, 2.874, 6.16], [5.503, 6.865, 5.86], [4.252, 7.87, 5.868], [8.2, 6.154, 12.812], [0.93, 7.842, 11.225], [0.852, 1.362, 10.572], [9.069, 6.907, 8.174], [4.816, 9.271, 5.152], [7.086, 6.371, 10.14], [2.557, 6.046, 10.172], [7.94, 3.23, 11.073], [2.5, 8.381, 8.216], [2.096, 2.129, 6.552], [8.59, 2.023, 6.353], [2.446, 7.456, 10.933], [5.71, 4.23, 5.579], [5.738, 3.947, 8.844], [8.257, 5.999, 11.286], [8.798, 1.94, 10.649], [5.965, 10.501, 11.564], [1.327, 4.033, 14.01], [1.685, 7.072, 7.68], [0.053, 6.23, 5.942], [9.991, 10.393, 6.069], [1.025, 9.971, 6.294], [3.068, 4.228, 11.864], [6.66, 10.376, 8.531], [6.28, 5.552, 6.366], [3.852, 8.416, 7.335], [5.303, 1.534, 5.278], [3.381, 3.003, 6.126], [5.571, 2.79, 7.705], [1.128, 8.597, 5.466], [2.1, 1.924, 12.925], [5.718, 0.02, 5.726], [2.946, 6.941, 5.375], [8.889, 4.588, 10.847], [8.377, 10.159, 13.982], [6.38, 9.728, 19.86], [6.406, 4.719, 14.703], [1.08, 5.556, 17.991], [6.377, 4.481, 19.862], [6.626, 2.994, 16.585], [8.13, 4.155, 21.673], [8.13, 9.406, 21.673], [4.628, 5.595, 20.155], [1.554, 2.327, 16.174], [1.255, 10.739, 17.995], [9.846, 10.213, 17.39], [9.878, 9.729, 19.857], [1.136, 1.713, 21.62], [8.128, 0.344, 20.147], [5.265, 4.679, 16.534], [2.997, 1.677, 17.441], [7.442, 6.641, 14.658], [9.882, 1.754, 19.666], [4.63, 1.713, 21.62], [2.876, 4.482, 19.862], [6.323, 6.607, 16.343], [7.118, 0.994, 14.954], [4.63, 0.343, 20.148], [1.283, 7.87, 16.86], [1.127, 4.153, 21.68], [9.86, 10.663, 15.434], [5.562, 6.914, 13.401], [6.379, 7.005, 19.67], [2.878, 8.259, 21.252], [8.343, 5.582, 18.08], [2.878, 3.006, 21.247], [6.261, 0.944, 17.034], [9.879, 3.008, 21.248], [4.839, 0.916, 12.201], [7.45, 2.956, 14.612], [1.124, 9.406, 21.674], [1.129, 5.594, 20.155], [9.858, 6.655, 17.4], [9.908, 0.992, 12.855], [2.881, 1.759, 19.66], [8.185, 0.688, 17.911], [0.626, 1.71, 14.533], [4.624, 4.153, 21.676], [5.866, 7.828, 17.776], [3.682, 0.852, 13.934], [9.882, 4.478, 19.861], [8.122, 1.716, 21.617], [6.304, 9.471, 16.817], [1.135, 6.966, 21.624], [1.127, 0.345, 20.147], [9.266, 6.198, 15.482], [2.883, 7.009, 19.668], [2.877, 9.733, 19.865], [9.878, 7.005, 19.67], [8.13, 6.965, 21.626], [3.905, 3.359, 17.256], [2.753, 6.583, 17.362], [6.377, 1.756, 19.661], [4.63, 9.403, 21.673], [6.38, 8.257, 21.252], [4.585, 0.546, 18.128], [3.981, 8.265, 17.338], [9.879, 8.261, 21.249], [4.7, 5.863, 18.104], [3.543, 5.582, 15.795], [6.377, 3.008, 21.245], [8.131, 5.595, 20.153], [4.629, 6.962, 21.63], [4.355, 9.329, 13.959], [1.935, 10.621, 14.552], [4.576, 9.406, 15.866], [8.821, 3.248, 17.904], [2.529, 3.94, 15.716], [9.766, 8.726, 13.062], [4.869, 5.106, 13.64], [2.414, 9.211, 17.908], [4.337, 0.969, 15.812], [0.984, 8.615, 14.712], [9.353, 3.004, 14.917], [5.416, 7.806, 10.053], [9.058, 8.476, 17.382], [10.2, 4.725, 14.63]]}, "run_times": ["melt and quench of 2 cells with the learned potential PET-MAD, 64 runs (156 atoms): 2,222 to 4,991 s each on 4 vCPUs (AMD EPYC, Intel Xeon).", "r²SCAN relaxation, 127 runs (156 atoms): 95 to 758 s each on 16 vCPUs (AMD EPYC, Intel Xeon).", "HSE06 single point, 4 runs (156 atoms): 324 to 595 s each on 16 vCPUs (AMD EPYC, Intel Xeon)."]}